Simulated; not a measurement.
{"formula": "CoRh2Te4", "space_group": "C2/m", "property": "band gap", "method": {"name": "HSE06, without phonons or spin–orbit coupling", "program": "dft", "known_error": "In our tests HSE06 left no gap in two magnets that are measured to have one of about 1 eV or more."}, "notes": ["The calculation keeps the crystal's symmetry, so it could miss a gap that needs orbitals or charges to order, or atoms to pair.", "The remaining notes are on the crystal's structure and ground state.", "r²SCAN can give a metal moments that are too large, or that the real one lacks, and can choose the wrong order.", "r²SCAN puts the magnetic metals Cr, Fe and Co too low in energy beside many of their compounds, so this crystal's energy above the hull may be too high."], "structure": {"cell": {"a": 12.915, "b": 4.039, "c": 6.971, "beta": 121.99}, "sites": [["Co", "2a", 0, 0, 0], ["Rh", "4i", 0.2529, 0, 0.2607], ["Te", "4i", 0.1279, 0, 0.4634], ["Te", "4i", 0.372, 0, 0.0374]], "relaxed_in": "r²SCAN", "starting_structure": "a calculated one from the Alexandria database"}, "values": {"band_gap_eV": 0.0}, "ground_state": {"method": "r²SCAN", "program": "dft", "energy_above_hull_meV_per_atom": 67, "band_gap_eV": 0.0, "band_gap_with_spin_orbit_eV": 0.0, "magnetic_order": "antiferromagnetic"}, "run_times": {"this_property": ["HSE06 single point with band energies (14 atoms, 54 k-points, bands at 10 k-points, spin-polarised): 96 s on 16 vCPUs (AMD EPYC).", "HSE06 single point with band energies (14 atoms, 54 k-points, bands at 10 k-points, spin-polarised): 77 s on 32 vCPUs (AMD EPYC).", "PBEsol+U single point, 2 runs (14 atoms, 15 k-points, spin-polarised): 9 to 12 s each on 4 vCPUs (AMD EPYC).", "PBEsol+U search for the lowest filling of the orbitals (14 atoms, 15 k-points, spin-polarised, light settings): 2.1 min on 4 vCPUs (AMD EPYC).", "Together these used 77 vCPU-minutes."]}}